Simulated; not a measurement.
{"formula": "SrCaMgSbP", "space_group": "Cmc2_1", "property": "band gap under pressure", "method": {"name": "r²SCAN+rVV10, from cells of slightly less and more volume with the shape and atoms relaxed, at 0 K", "program": "dft", "known_error": "In our tests of r²SCAN on nine mostly stiff crystals without moments, the gap's dE/d ln V was on average 1.0 eV from the measured one and its dE/dP 7 meV per GPa, though a soft crystal's error per GPa can be many times that."}, "notes": ["The slopes leave out spin–orbit coupling, which can change them.", "The remaining notes are on the crystal's structure and ground state.", "The gap in r²SCAN+rVV10 is typically 20 to 30% too narrow, by our tests."], "caution": "Some of these results are doubtful; see the notes after them.", "structure": {"cell": {"a": 4.42, "b": 16.774, "c": 7.64}, "sites": [["Sr", "4a", 0, 0.2158, 0], ["Ca", "4a", 0, 0.0372, 0.3718], ["Mg", "4a", 0, 0.4034, 0.2028], ["Sb", "4a", 0, 0.4323, 0.5782], ["P", "4a", 0, 0.1656, 0.6154]], "relaxed_in": "r²SCAN+rVV10", "starting_structure": "a calculated one from the Open Quantum Materials Database"}, "values": {"gap_slope_with_pressure_meV_per_GPa": -29.7, "gap_slope_with_log_volume_eV": 1.28, "least_direct_gap_slope_with_log_volume_eV": 0.92, "hydrostatic_bulk_modulus_GPa": 43.2}, "ground_state": {"method": "r²SCAN+rVV10", "program": "dft", "energy_above_hull_meV_per_atom": 15, "band_gap_eV": 1.2, "band_gap_with_spin_orbit_eV": 1.14, "magnetic_order": "none"}, "notes_on_the_results": {"notes": ["With 2% less and more volume (steps of 0.02 in ln V), and the shape and atoms relaxed, the pressure changes by +0.89 and −0.83 GPa, which is a bulk modulus of 43.2 GPa. Each 1% of volume changes a by 0.19%, b by 0.38% and c by 0.43%.", "The r²SCAN+rVV10 gap changes by −26 meV when squeezed and by +25 meV when stretched, so dE/d ln V is 1.28 eV and dE/dP is −29.7 meV per GPa.", "The least direct gap changes by −19 meV when squeezed and by +18 meV when stretched, so its dE/d ln V is 0.92 eV and its dE/dP is −21.3 meV per GPa.", "A slope of under 1 eV in the volume is within the method's error, so even its sign is unsure."]}, "run_times": {"this_property": ["r²SCAN+rVV10 relaxation in a fixed cell, 6 runs (10 atoms, 160 k-points): from 16 s (1 step) to 26 s (4 steps) on 16 vCPUs (AMD EPYC), summing to 2.1 min.", "r²SCAN+rVV10 single point with band energies, 3 runs (10 atoms, 45 k-points, bands at 26 k-points): 20 to 22 s each on 4 vCPUs (AMD EPYC), summing to 63 s.", "Together these used 38 vCPU-minutes."]}}